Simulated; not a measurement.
{"material": "Bi(0001) on TaB(101) (CrB structure)", "family": "metal films on borides", "design": {"metal": "Bi(0001)", "substrate": "TaB(101)"}, "interface": "Bi(0001) on TaB(101) (CrB structure)", "metal_structure": "α-arsenic", "model": "A clean film on a clean face, at 0 K. It is strained to a common cell with at least six of its atoms to a layer, and never to a smaller one or a multiple of that, even where the two lattices match, so it usually meets the face at many different sites. The work of adhesion is the work to part them, or twice the metal's surface energy if that is less. The contact angle follows from it by the Young–Dupré equation.", "method": "r²SCAN+rVV10 with PAW at 450 eV, in the DFT code. The learned potential PET-MAD searched for the face's reconstruction and the film's placing, and DFT relaxed the lowest that it found, with the ceramic's lower half held and the film's outer layers rigid. There is no dipole correction. Each material's crystal and surface energy, and an insulator's band edges, were calculated once beforehand, and aren't among this design's timed runs.", "check_against_measurements": {"summary": "The work of adhesion was compared with published wetting, mostly read at second hand (Samsonov 1973, Passerone 2006 and 2007, and others). Nearly all is of liquid drops, whose works were divided by 0.78, the median ratio of the liquids' measured tensions to the calculated surface energies. On 18 pairs, changes were 1.21 J/m² off, against 1.36 for predicting none. All 18 were calculated to wet fully, though 13 were measured at over 90°, perhaps on oxidised faces. Each value is then twice the metal's surface energy, whatever the substrate. With one disputed pair, Cu on TiB₂, the method is no better than predicting no change. The height is unchecked. Those pairs are all on TiB₂, ZrB₂ and HfB₂, so the other borides are unchecked, as are films of Sb, Bi and compounds.", "properties": {"work of adhesion": {"bar": "missed, with an error in a change of 1.21 J/m² where at most 0.45 was allowed, and 55% of signs right where 80% were needed", "least_change_taken_as_resolved": "1.3 J/m²"}}}, "warnings": ["To fit the cell, the film is strained by over 7% in one direction, far more than a thick film would hold. The work to part is that strained film's, while the metal's surface energy, which sets the contact angle and caps the work of adhesion, is the unstrained one.", "There is no spin–orbit coupling, which weakens the bonds of metallic bismuth, and lowers the conduction edge of a compound of lead or bismuth."], "caution": "Some of these results are doubtful; see the notes after them.", "work_of_adhesion_J_per_m2": 0.62, "work_to_part_J_per_m2": 1.62, "work_to_part_before_sides_relax_J_per_m2": 2.91, "work_to_part_by_PET_MAD_J_per_m2": 1.53, "given_back_as_sides_relax_J_per_m2": {"film": 1.14, "ceramic": 0.14}, "contact_angle_degrees": 0, "metal_surface_energy_J_per_m2": 0.31, "ceramic_surface_energy_mean_of_both_faces_J_per_m2": 3.74, "first_layer_above_highest_ceramic_atom_angstrom": 1.78, "first_layer_to_nearest_ceramic_atom": {"Bi–Ta": {"least_angstrom": 2.86, "mean_angstrom": 2.98, "film_atoms": 7, "film_atoms_near_the_least": 7, "near_means_within_angstrom": 0.35}, "Bi–B": {"least_angstrom": 2.33, "mean_angstrom": 2.78, "film_atoms": 7, "film_atoms_near_the_least": 2, "near_means_within_angstrom": 0.35}}, "in_the_top_angstrom_of_a_cell_of_the_bare_face": "4 B and 2 Ta", "area_angstrom2": 118.1, "film_principal_strains": [0.0276, -0.0724], "angle_as_laid_between_film_shortest_in_plane_bond_and_face_shortest_repeat_degrees": 0.0, "k_mesh": [6, 1, 1], "crystals": ["TaB is indexed in Cmcm, with a = 3.272 Å, b = 8.666 Å, c = 3.150 Å, as DFT relaxed it. It started from the Crystallography Open Database's entry 2310099, which PET-MAD relaxed first.", "Bi is indexed in R-3m, with a = 4.521 Å, c = 12.034 Å, as DFT relaxed it. It started from the Crystallography Open Database's entry 9009658, which PET-MAD relaxed first."], "structure_relaxed_by_PET_MAD": {"cell_angstrom": [[4.542, 0.0, 0.0], [0.0, 25.999, 0.0], [0.0, 0.0, 32.711]], "elements": ["Ta", "Ta", "Ta", "Ta", "Ta", "Ta", "B", "B", "B", "B", "B", "B", "Ta", "Ta", "Ta", "Ta", "Ta", "Ta", "B", "B", "B", "B", "B", "B", "Ta", "Ta", "Ta", "B", "B", "B", "Ta", "Ta", "Ta", "B", "B", "B", "Ta", "Ta", "Ta", "Ta", "Ta", "Ta", "B", "B", "B", "B", "B", "B", "Ta", "Ta", "Ta", "Ta", "Ta", "Ta", "B", "B", "B", "B", "B", "B", "Ta", "Ta", "Ta", "Ta", "Ta", "Ta", "B", "B", "B", "B", "B", "B", "Ta", "Ta", "Ta", "Ta", "Ta", "Ta", "B", "B", "B", "B", "B", "B", "Ta", "Ta", "Ta", "Ta", "Ta", "Ta", "B", "B", "B", "B", "B", "B", "Bi", "Bi", "Bi", "Bi", "Bi", "Bi", "Bi", "Bi", "Bi", "Bi", "Bi", "Bi", "Bi", "Bi", "Bi", "Bi", "Bi", "Bi", "Bi", "Bi", "Bi", "Bi", "Bi", "Bi", "Bi", "Bi", "Bi", "Bi", "Bi", "Bi", "Bi", "Bi", "Bi", "Bi", "Bi", "Bi", "Bi", "Bi", "Bi", "Bi", "Bi", "Bi"], "positions_angstrom": [[0.65, 5.607, 5.518], [0.65, 14.273, 5.518], [0.65, 22.939, 5.518], [2.921, 7.39, 5.521], [2.921, 16.056, 5.521], [2.921, 24.722, 5.521], [0.67, 8.063, 5.5], [0.67, 16.729, 5.5], [0.67, 25.395, 5.5], [2.941, 4.934, 5.5], [2.941, 13.6, 5.5], [2.941, 22.266, 5.5], [1.836, 1.223, 6.586], [1.836, 9.889, 6.586], [1.836, 18.556, 6.586], [4.107, 3.11, 6.587], [4.107, 11.776, 6.587], [4.107, 20.442, 6.587], [1.848, 3.743, 6.371], [1.848, 12.409, 6.371], [1.848, 21.076, 6.371], [4.12, 0.589, 6.371], [4.12, 9.255, 6.371], [4.12, 17.921, 6.371], [0.726, 7.393, 7.738], [0.726, 16.059, 7.738], [0.726, 24.726, 7.738], [0.72, 4.866, 7.72], [0.72, 13.532, 7.72], [0.72, 22.198, 7.72], [2.997, 5.606, 7.738], [2.997, 14.272, 7.738], [2.997, 22.938, 7.738], [2.991, 8.133, 7.721], [2.991, 16.799, 7.721], [2.991, 25.466, 7.721], [4.168, 1.262, 8.835], [4.168, 9.928, 8.835], [4.168, 18.594, 8.835], [1.897, 3.072, 8.835], [1.897, 11.738, 8.835], [1.897, 20.404, 8.835], [4.168, 3.812, 8.835], [4.168, 12.478, 8.835], [4.168, 21.144, 8.835], [1.897, 0.522, 8.835], [1.897, 9.188, 8.835], [1.897, 17.854, 8.835], [0.784, 5.586, 10.026], [0.793, 14.257, 10.022], [0.784, 22.917, 10.016], [3.056, 7.41, 10.022], [3.062, 16.078, 10.008], [3.058, 24.733, 10.008], [0.784, 8.142, 10.014], [0.793, 16.817, 9.99], [0.789, 25.464, 10.007], [3.056, 4.86, 10.024], [3.064, 13.526, 10.022], [3.054, 22.186, 10.01], [1.965, 1.273, 11.078], [1.961, 9.948, 11.098], [1.966, 18.616, 11.096], [4.237, 3.052, 11.1], [4.239, 11.718, 11.104], [4.236, 20.387, 11.095], [1.969, 3.8, 11.138], [1.978, 12.466, 11.132], [1.966, 21.13, 11.128], [4.239, 0.514, 11.096], [4.234, 9.199, 11.131], [4.239, 17.88, 11.101], [3.12, 5.591, 12.3], [3.14, 14.271, 12.307], [3.106, 22.919, 12.254], [0.838, 7.41, 12.261], [0.846, 16.104, 12.218], [0.852, 24.743, 12.287], [3.112, 8.152, 12.329], [3.166, 16.819, 12.306], [3.113, 25.469, 12.32], [0.857, 4.846, 12.359], [0.866, 13.493, 12.285], [0.839, 22.178, 12.322], [4.305, 1.235, 13.321], [4.313, 9.903, 13.415], [4.328, 18.578, 13.37], [2.042, 3.037, 13.416], [2.034, 11.757, 13.408], [2.044, 20.429, 13.408], [4.33, 3.753, 13.286], [4.325, 12.4, 13.265], [4.336, 21.077, 13.265], [2.064, 0.604, 13.256], [2.062, 9.252, 13.262], [2.08, 17.905, 13.246], [4.24, 25.185, 15.366], [6.522, 23.102, 15.14], [6.656, 18.062, 15.577], [5.796, 14.668, 14.688], [8.858, 7.316, 15.177], [6.599, 5.275, 15.406], [4.335, 28.848, 15.691], [4.613, 25.341, 18.551], [6.871, 23.293, 18.56], [4.3, 20.594, 15.68], [8.699, 12.057, 15.686], [6.581, 9.655, 15.722], [9.083, 7.335, 18.677], [6.812, 31.307, 18.626], [7.58, 26.752, 21.587], [5.633, 23.038, 21.587], [8.229, 19.324, 21.587], [6.282, 15.61, 21.587], [8.878, 11.896, 21.587], [6.931, 8.182, 21.587], [4.984, 4.468, 21.587], [7.796, 24.276, 23.2], [5.85, 20.562, 23.2], [8.445, 16.848, 23.2], [6.498, 13.134, 23.2], [9.094, 9.42, 23.2], [7.147, 5.706, 23.2], [5.201, 27.99, 23.2], [5.417, 25.514, 25.598], [8.013, 21.8, 25.598], [6.066, 18.086, 25.598], [8.661, 14.372, 25.598], [6.715, 10.658, 25.598], [9.31, 6.944, 25.598], [7.364, 29.228, 25.598], [7.58, 26.752, 27.211], [5.633, 23.038, 27.211], [8.229, 19.324, 27.211], [6.282, 15.61, 27.211], [8.878, 11.896, 27.211], [6.931, 8.182, 27.211], [4.984, 4.468, 27.211]]}, "structure_relaxed_by_DFT": {"cell_angstrom": [[4.542, 0.0, 0.0], [0.0, 25.999, 0.0], [0.0, 0.0, 32.711]], "elements": ["Ta", "Ta", "Ta", "Ta", "Ta", "Ta", "B", "B", "B", "B", "B", "B", "Ta", "Ta", "Ta", "Ta", "Ta", "Ta", "B", "B", "B", "B", "B", "B", "Ta", "Ta", "Ta", "B", "B", "B", "Ta", "Ta", "Ta", "B", "B", "B", "Ta", "Ta", "Ta", "Ta", "Ta", "Ta", "B", "B", "B", "B", "B", "B", "Ta", "Ta", "Ta", "Ta", "Ta", "Ta", "B", "B", "B", "B", "B", "B", "Ta", "Ta", "Ta", "Ta", "Ta", "Ta", "B", "B", "B", "B", "B", "B", "Ta", "Ta", "Ta", "Ta", "Ta", "Ta", "B", "B", "B", "B", "B", "B", "Ta", "Ta", "Ta", "Ta", "Ta", "Ta", "B", "B", "B", "B", "B", "B", "Bi", "Bi", "Bi", "Bi", "Bi", "Bi", "Bi", "Bi", "Bi", "Bi", "Bi", "Bi", "Bi", "Bi", "Bi", "Bi", "Bi", "Bi", "Bi", "Bi", "Bi", "Bi", "Bi", "Bi", "Bi", "Bi", "Bi", "Bi", "Bi", "Bi", "Bi", "Bi", "Bi", "Bi", "Bi", "Bi", "Bi", "Bi", "Bi", "Bi", "Bi", "Bi"], "positions_angstrom": [[0.65, 5.607, 5.518], [0.65, 14.273, 5.518], [0.65, 22.939, 5.518], [2.921, 7.39, 5.521], [2.921, 16.056, 5.521], [2.921, 24.722, 5.521], [0.67, 8.063, 5.5], [0.67, 16.729, 5.5], [0.67, 25.395, 5.5], [2.941, 4.934, 5.5], [2.941, 13.6, 5.5], [2.941, 22.266, 5.5], [1.836, 1.223, 6.586], [1.836, 9.889, 6.586], [1.836, 18.556, 6.586], [4.107, 3.11, 6.587], [4.107, 11.776, 6.587], [4.107, 20.442, 6.587], [1.848, 3.743, 6.371], [1.848, 12.409, 6.371], [1.848, 21.076, 6.371], [4.12, 0.589, 6.371], [4.12, 9.255, 6.371], [4.12, 17.921, 6.371], [0.726, 7.393, 7.738], [0.726, 16.059, 7.738], [0.726, 24.726, 7.738], [0.72, 4.866, 7.72], [0.72, 13.532, 7.72], [0.72, 22.198, 7.72], [2.997, 5.606, 7.738], [2.997, 14.272, 7.738], [2.997, 22.938, 7.738], [2.991, 8.133, 7.721], [2.991, 16.799, 7.721], [2.991, 25.466, 7.721], [4.168, 1.262, 8.835], [4.168, 9.928, 8.835], [4.168, 18.594, 8.835], [1.897, 3.072, 8.835], [1.897, 11.738, 8.835], [1.897, 20.404, 8.835], [4.168, 3.812, 8.835], [4.168, 12.478, 8.835], [4.168, 21.144, 8.835], [1.897, 0.522, 8.835], [1.897, 9.188, 8.835], [1.897, 17.854, 8.835], [0.79, 5.592, 10.019], [0.811, 14.258, 10.01], [0.793, 22.913, 10.013], [3.066, 7.406, 10.009], [3.069, 16.07, 9.993], [3.056, 24.727, 10.012], [0.789, 8.144, 10.016], [0.8, 16.82, 9.98], [0.786, 25.466, 10.014], [3.056, 4.857, 10.03], [3.074, 13.531, 10.026], [3.055, 22.178, 10.021], [1.975, 1.276, 11.057], [1.98, 9.956, 11.095], [1.984, 18.609, 11.09], [4.251, 3.048, 11.081], [4.252, 11.705, 11.095], [4.243, 20.369, 11.089], [1.982, 3.794, 11.124], [1.993, 12.462, 11.119], [1.979, 21.121, 11.128], [4.254, 0.513, 11.079], [4.255, 9.199, 11.123], [4.251, 17.871, 11.094], [3.132, 5.561, 12.305], [3.159, 14.249, 12.305], [3.123, 22.894, 12.27], [0.856, 7.424, 12.263], [0.86, 16.104, 12.186], [0.86, 24.763, 12.29], [3.122, 8.134, 12.316], [3.169, 16.788, 12.315], [3.123, 25.464, 12.319], [0.858, 4.856, 12.351], [0.878, 13.501, 12.266], [0.843, 22.172, 12.33], [4.314, 1.255, 13.292], [4.342, 9.899, 13.4], [4.34, 18.544, 13.364], [2.063, 3.025, 13.387], [2.061, 11.76, 13.399], [2.054, 20.394, 13.402], [4.33, 3.74, 13.257], [4.334, 12.372, 13.265], [4.32, 21.056, 13.264], [2.069, 0.588, 13.256], [2.077, 9.258, 13.254], [2.095, 17.888, 13.254], [4.02, 25.153, 15.207], [6.324, 23.066, 14.928], [6.778, 17.931, 15.583], [5.833, 14.674, 14.649], [8.718, 7.301, 15.008], [6.435, 5.3, 15.219], [4.357, 28.816, 15.667], [5.001, 25.135, 18.229], [7.299, 23.073, 18.109], [4.234, 20.525, 15.673], [8.637, 12.132, 15.656], [6.525, 9.699, 15.677], [9.269, 7.316, 18.299], [6.993, 31.272, 18.3], [7.576, 26.752, 21.066], [5.63, 23.038, 21.066], [8.225, 19.324, 21.066], [6.278, 15.61, 21.066], [8.874, 11.896, 21.066], [6.927, 8.182, 21.066], [4.981, 4.467, 21.066], [7.792, 24.276, 22.678], [5.846, 20.562, 22.678], [8.441, 16.848, 22.678], [6.495, 13.134, 22.678], [9.09, 9.42, 22.678], [7.144, 5.705, 22.678], [5.197, 27.99, 22.678], [5.413, 25.514, 25.077], [8.009, 21.8, 25.077], [6.062, 18.086, 25.077], [8.658, 14.372, 25.077], [6.711, 10.658, 25.077], [9.306, 6.943, 25.077], [7.36, 29.228, 25.077], [7.576, 26.752, 26.69], [5.63, 23.038, 26.69], [8.225, 19.324, 26.69], [6.278, 15.61, 26.69], [8.874, 11.896, 26.69], [6.927, 8.182, 26.69], [4.981, 4.467, 26.69]]}, "work_of_adhesion_is_capped": "The calculated work to part is larger than the metal's own work of cohesion, so the work of adhesion is the latter. The work to part is the interface's, and a margin of under about 0.1 J/m² doesn't settle which would break first.", "notes_on_the_results": {"warnings": ["The first layer's atoms have moved sideways against one another by 2.1 Å in rms, so that layer has turned or rearranged under the rest of the film, and the results are for that structure. In PET-MAD this placing takes 1.53 J/m² to part, against a median of 1.29 for all 16.", "The first layer has been pulled out of shape. For 1 of its 7 Bi, the nearest atom of the film's other layers is 4.07 Å away, against 2.96 Å as it was laid. Parting the film just behind that layer wasn't calculated.", "Relaxed from where they part, the two sides would give 2.01 J/m². The work to part is less, since a side lies lower when it's relaxed as it was first made.", "In every placing that PET-MAD tried, some atom left its layer, so this interface is not abrupt."]}, "run_times": ["search of a film's placings with PET-MAD (138 atoms): 209 s on 16 vCPUs (AMD EPYC).", "r²SCAN+rVV10 relaxation of a slab, 6 runs (42 to 138 atoms): 53 to 785 s each on 16 vCPUs (AMD EPYC, Intel Xeon)."]}